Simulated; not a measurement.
{"formula": "Ni2Pt3Cu4", "space_group": "C2/m", "property": "magnetocrystalline anisotropy and orbital moments", "method": {"name": "r²SCAN with spin–orbit coupling, in the projected form, by second variation, summed by tetrahedra", "program": "dft", "known_error": "On 20 ferromagnetic metals in our tests, given their measured structures and orders, it had the measured easy direction for 16 and the anisotropy constant within a factor of two for 10, but another order can reverse its sign. r²SCAN has no unique form for spins that can tilt. On 60 random magnets with small cells, in the DFT code but with smearing, older PAW data and coarser k-meshes, the spin–orbit part in its multicollinear form, which we trust less, differed from the projected form's by a median of 21%, and had the other sign for 6. In the projected form, second variation came within 10% of self-consistent runs for 56 of the 58 of those that had both."}, "notes": ["With so heavy an element, second variation can be a third off a self-consistent result.", "The anisotropy is for 0 K, and includes the dipolar energy. We haven't tested the orbital moments against measurements.", "An element's sites are numbered as they come in the structure.", "The remaining notes are on the crystal's structure and ground state.", "r²SCAN can give a metal moments that are too large, or that the real one lacks, and can choose the wrong order."], "structure": {"cell": {"a": 13.249, "b": 2.685, "c": 7.061, "beta": 114.26}, "sites": [["Ni", "4i", 0.3288, 0, 0.9949], ["Pt", "2a", 0, 0, 0], ["Pt", "4i", 0.1456, 0, 0.6715], ["Cu", "4i", 0.187, 0, 0.3349], ["Cu", "4i", 0.4745, 0, 0.6659]], "relaxed_in": "r²SCAN", "starting_structure": "a calculated one from the Alexandria database"}, "values": {"anisotropy_constant_MJ_per_m3": 2.23, "anisotropy_energy_meV_per_magnetic_atom": 0.8, "easy_axis": "b", "hard_axis": "[0.40 0 1]", "direction_is_clear_of_the_k_point_error": true, "spin_magnetisation_T": 0.2, "orbital_moments_μB": {"spins along b": {"Ni": 0.009, "Pt1": 0.054, "Pt2": 0.061}, "spins along [1 0 −0.90]": {"Ni": 0.033, "Pt1": 0.043, "Pt2": 0.049}}}, "ground_state": {"method": "r²SCAN", "program": "dft", "energy_above_hull_meV_per_atom": 48, "magnetic_order": "ferromagnetic"}, "notes_on_the_results": {"notes": ["Spin–orbit coupling is added to the collinear state by second variation. In r²SCAN the spin moments within atomic spheres are Ni 0.86, Pt1 0.15, Pt2 0.11 μB.", "The easiest direction is b. Spins along [1 0 −0.90] cost 0.80 meV per magnetic atom more, and along [0.40 0 1], the hardest, 1.17. The barrier between the first two is K = 2.23 MJ/m³, to within about 0.14 from the k-points and how they are summed.", "In meV per magnetic atom, the energy along [1 0 −0.90] less that along b is made of +0.86 from spin–orbit coupling in second variation with smearing, −0.07 from removing the smearing and +0.00 from the dipolar fields between the atoms (without a sample's shape). Half the change in each element's spin–orbit energy is Ni −0.22, Pt +1.04, Cu −0.04. That splits what two elements cause together equally between them, and would add up to the first part if second order were exact.", "Orbital moments are means over a site's atoms, projected on orthogonalised (Löwdin) atomic orbitals, in second variation, and positive where parallel to the atom's spin.", "The anisotropy field 2|K|/M would be 28.5 T and the hardness 8.50, but no field, magnetic hardness or energy product is given as a value where μ₀M is under 0.2 T.", "The dipolar part is summed over the spin density of the run without spin–orbit coupling. It leaves out each atom's field on itself, taking an atom to be all the points that lie nearest to it.", "In its projected form, r²SCAN sees the spin density only along the direction that is being tested, so a tilt of the spins away from that direction has no exchange field.", "The finest k-mesh has 3,240 points. The directions' energies are summed on it by tetrahedra, which have no smearing but converge more slowly with the k-mesh. The density, the spin and orbital moments and the elements' shares have a Gaussian smearing of 0.1 eV. The PAW data and the cutoff, of 627 eV, are the defaults of the DFT code."]}, "run_times": {"this_property": ["r²SCAN single point (9 atoms, 405 k-points, spin-polarised): 33 s on 8 vCPUs (Intel Xeon).", "NumPy and SciPy, dipolar sum over the spin density: 4 s on 8 vCPUs (Intel Xeon).", "r²SCAN single point with force-theorem magnetic anisotropy, continued from the converged state (9 atoms, 405 k-points, 3,240-point k-mesh for the non-self-consistent bands, spin-polarised): 5.6 min on 8 vCPUs (Intel Xeon).", "Together these used 50 vCPU-minutes."]}}